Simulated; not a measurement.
{"formula": "C16H24Cl4N2Pd", "space_group": "C2", "property": "band gap", "method": {"name": "HSE06, without phonons or spin–orbit coupling, but for the values that name the coupling", "program": "dft", "known_error": ""}, "notes": ["If this gap lies between the filled and the empty d levels of Pd, excitations within that shell can absorb light far below it.", "Coordinates of k are in the reciprocal axes of the conventional cell."], "structure": {"cell": {"a": 10.789, "b": 7.122, "c": 13.007, "beta": 95.74}, "sites": [["N", "4c", 0.1476, -0.0008, 0.1232], ["H", "4c", -0.0015, 0.2049, 0.3379], ["H", "4c", 0.0233, 0.9527, 0.2316], ["H", "4c", 0.0452, 0.7896, 0.5963], ["H", "4c", 0.0887, 0.1066, 0.0964], ["H", "4c", 0.0851, 0.4517, 0.4593], ["H", "4c", 0.1305, 0.542, 0.7155], ["H", "4c", 0.1292, 0.8875, 0.0736], ["H", "4c", 0.1307, 0.652, 0.211], ["H", "4c", 0.1548, 0.7284, 0.3411], ["H", "4c", 0.1877, 0.9955, 0.5084], ["H", "4c", 0.2248, 0.2515, 0.7403], ["H", "4c", 0.2378, 0.042, 0.1166], ["Pd", "2a", 0, 0.4986, 0], ["C", "4c", 0.0986, 0.223, 0.3531], ["C", "4c", 0.1245, 0.953, 0.2325], ["C", "4c", 0.1453, 0.7705, 0.6099], ["C", "4c", 0.147, 0.3612, 0.4211], ["C", "4c", 0.1747, 0.7593, 0.2624], ["C", "4c", 0.1779, 0.1062, 0.3038], ["C", "4c", 0.1934, 0.6306, 0.6769], ["C", "4c", 0.2248, 0.8859, 0.5604], ["Cl", "4c", 0.0919, 0.2688, 0.9082], ["Cl", "4c", 0.1035, 0.7301, 0.918]], "relaxed_in": "r²SCAN+rVV10", "starting_structure": "a measured one from the Crystallography Open Database"}, "values": {"band_gap_eV": 3.46, "gap_type": "direct", "valence_top_at": "zone-boundary point k = (0.5, 0.5, 0)", "conduction_bottom_at": "zone-boundary point k = (0.5, 0.5, 0)", "least_direct_gap_eV": 3.46, "band_gap_with_spin_orbit_eV": 3.4}, "ground_state": {"method": "r²SCAN+rVV10", "program": "dft", "energy_above_hull_meV_per_atom": 103, "band_gap_eV": 2.08, "magnetic_order": "none"}, "notes_on_the_results": {"notes": ["The conduction bands are as low at a point near k = (0, 0.51, 0.2), to within 0.01 eV.", "The gap with spin–orbit coupling is HSE06's, less the 0.06 eV that the coupling takes from the gap in r²SCAN on this structure.", "The remaining notes are on the crystal's structure and ground state.", "Its volume ends 7% smaller than in the measured structure from which it began. The calculation leaves out thermal and zero-point expansion."]}, "run_times": {"this_property": ["HSE06 single point with band energies (47 atoms, 30 k-points, bands at 6 k-points): 70 s on 32 vCPUs (Intel Xeon).", "r²SCAN single point, 2 runs (47 atoms): 9 s (24 k-points) and 18 s (96 k-points) on 16 vCPUs.", "r²SCAN single point with band energies, 2 runs (47 atoms, 24 k-points): 20 s (bands at 56 k-points) and 22 s (bands at 52 k-points) on 16 vCPUs (AMD EPYC).", "r²SCAN+SOC single point with band energies (47 atoms, 24 k-points, with a search for the band edges over many further k-points): 68 s on 16 vCPUs (AMD EPYC).", "Together these used 74 vCPU-minutes.", "Of these, the runs added for a study of the band edges with spin–orbit coupling (methods run: r²SCAN, r²SCAN+SOC) used 37 vCPU-minutes.", "A calculation may also rest on runs that weren't added for it."]}}